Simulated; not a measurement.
{"formula": "Sr2NbVO6", "space_group": "I4/m", "property": "band gap", "method": {"name": "HSE06, without phonons or spin–orbit coupling", "program": "dft", "known_error": "In our tests on seven magnetic oxides of Ti or V, HSE06's gap was 0.9 to 2.2 eV wider than the measured one."}, "notes": ["Whether the gap is direct is judged in the zone of the magnetic cell, which is twice as large as the crystal's primitive cell and folds its bands.", "HSE06 can hold up moments and open a false gap in a compound that is really a metal, as many with one d electron or a mixed valence are.", "The remaining notes are on the crystal's structure and ground state.", "r²SCAN+U can choose the wrong magnetic order, or give one to a crystal that really has none.", "With a U, an order of the d orbitals can distort a crystal far more than it really does."], "caution": "The crystal's structure or ground state is in some doubt; see the notes after the results.", "values": {"band_gap_eV": 1.72, "gap_type": "indirect", "least_direct_gap_eV": 1.8, "sizes_of_the_largest_moments_within_atomic_spheres_μB": {"V": 1.47}}, "structure": {"cell": {"a": 5.546, "c": 8.082}, "sites": [["Sr", "4d", 0, 0.5, 0.25], ["Nb", "2a", 0, 0, 0], ["V", "2b", 0, 0, 0.5], ["O", "4e", 0, 0, 0.2454], ["O", "8h", 0.2149, 0.2863, 0]], "relaxed_in": "r²SCAN+U (U = 1 eV on V)", "starting_structure": "a calculated one from the Alexandria database"}, "ground_state": {"method": "r²SCAN+U", "program": "dft", "energy_above_hull_meV_per_atom": 0, "band_gap_eV": 0.53, "magnetic_order": "antiferromagnetic"}, "notes_on_the_results": {"notes": ["The remaining notes are on the crystal's structure and ground state.", "The crystal's relaxation began in space group C2/m with 10 atoms in the primitive cell, and ended within 0.03 Å of the higher symmetry of space group I4/m.", "Against the structure on which the magnetic orders were first compared, the lowest one's relaxation strains the crystal by up to 1.7% and shifts atoms by up to 0.21 Å."]}, "run_times": {"this_property": ["HSE06 single point with band energies (20 atoms, 32 k-points, bands at 1 k-point, spin-polarised): 50 s on 16 vCPUs (AMD EPYC)."]}}